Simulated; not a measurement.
{"formula": "MgGeO3", "space_group": "Cmcm", "property": "surface energy and band edges", "of": {"face": "(0 2 1)", "termination": "half a plane of Ge, with O at 0.69 Å beneath it as cut"}, "method": {"name": "r²SCAN on a slab, with HSE06 for the band edges that are marked so", "program": "dft", "known_error": "In our tests on ten faces, ionisation energies were on average 0.4 eV off in HSE06 and 0.8 in r²SCAN, and up to 1.1 and 1.7 too low (MgO), and seven faces' affinities 0.3 and 0.4 eV off on average, and up to 0.9 and 1.2; the surface energy is untested."}, "notes": ["The band edges are the crystal's own, and leave out the face's states in the gap.", "The cut leaves half of one plane on each side, and a face that ends in a whole plane can have very different values.", "The slab is bare and stoichiometric. A learned potential (PET-OMat) chose its cut and starting positions, from which r²SCAN relaxed it, with its middle held. A reconstruction may have been missed.", "The remaining notes are on the crystal's structure and ground state.", "The gap in r²SCAN is typically 20 to 30% too narrow, by our tests."], "caution": "The crystal's structure or ground state is in some doubt; see the notes after the results.", "structure": {"cell": {"a": 2.809, "b": 9.342, "c": 6.931}, "sites": [["Mg", "4c", 0, 0.26, 0.25], ["Ge", "4a", 0, 0, 0], ["O", "4c", 0, 0.9169, 0.25], ["O", "8f", 0, 0.3691, 0.5599]], "relaxed_in": "r²SCAN", "starting_structure": "a calculated one from the Materials Project", "slab": {"atoms": 100, "thickness_A": 19.4, "surface_cell": {"a": 5.62, "b": 8.48, "gamma": 80.5}}}, "values": {"surface_energy_J_per_m2": 1.34, "ionisation_energy_eV": 7.41, "electron_affinity_eV": 3.73, "ionisation_energy_hse06_eV": 8.16, "electron_affinity_hse06_eV": 3.43, "gap_at_face_eV": 3.03, "filled_surface_states_above_valence_top_eV": 0.42, "empty_surface_states_below_conduction_bottom_eV": 0.22, "tensile_surface_stress_averaged_over_directions_N_per_m": -1.5, "outer_atoms_move_out_from_slab_middle_A": {"Ge": -0.64}}, "ground_state": {"method": "r²SCAN", "program": "dft", "energy_above_hull_meV_per_atom": 140, "magnetic_order": "none"}, "notes_on_the_results": {"notes": ["The cut breaks 17.0 Mg–O (2.27 Å) and 12.8 Ge–O (1.90 to 1.91 Å) bonds per nm², for the two new faces together.", "The remaining notes are on the crystal's structure and ground state.", "The crystal lies 140 meV per atom above another structure of this formula, a measured one (COD 9000963) in space group C2/c."]}, "run_times": {"this_property": ["The learned potential PET-OMat, first guess at the structure, which DFT may not use (10 atoms): 11 s on 4 vCPUs (AMD EPYC).", "The learned potential PET-OMat, screening and relaxations of candidate slabs, 3 runs (at most 128 atoms): from 1.9 min (1 face) to 12 min (13 faces) on 16 vCPUs (AMD EPYC), summing to 16 min.", "r²SCAN single point, 11 runs (cell with vacuum): from 10 s (40 atoms, 10 k-points) to 46 s (100 atoms, 12 k-points) on 16 vCPUs (AMD EPYC), summing to 4.0 min.", "r²SCAN single point, 6 runs: from 11 s (10 atoms, 144 k-points) to 33 s (40 atoms, 9 k-points, cell with vacuum) on 4 vCPUs (AMD EPYC), summing to 1.9 min.", "r²SCAN relaxation in a fixed cell, 8 runs (cell with vacuum): from 19 s (40 atoms, 12 k-points, 6 steps) to 42 s (100 atoms, 6 k-points, 6 steps) on 16 vCPUs (AMD EPYC), summing to 3.9 min.", "r²SCAN single point with band energies, 4 runs (cell with vacuum): from 29 s (60 atoms, 16 k-points, bands at 34 k-points) to 93 s (100 atoms, 12 k-points, bands at 29 k-points) on 16 vCPUs (AMD EPYC), summing to 3.9 min.", "r²SCAN single point with band energies, 2 runs (10 atoms, bands at 1 k-point): 6 s (81 k-points) and 6 s (96 k-points) on 4 vCPUs (AMD EPYC).", "HSE06 single point with band energies (10 atoms, 81 k-points, bands at 4 k-points): 8 s on 16 vCPUs (AMD EPYC).", "HSE06 single point, 4 runs (cell with vacuum): from 45 s (40 atoms, 9 k-points) to 75 s (60 atoms, 6 k-points) on 16 vCPUs (AMD EPYC), summing to 3.9 min.", "Together these used 8.8 vCPU-hours.", "These runs were for 4 cuts of its faces together."]}}